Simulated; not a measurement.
{"formula": "Ba3Sn2VO9", "space_group": "C2/m", "property": "relaxed structure and formation energy", "method": {"name": "r²SCAN+U (U = 1 eV on V)", "program": "dft", "known_error": "On oxides and halides with a U in our tests, it missed measured formation enthalpies by 0.03 eV per atom and volumes by 1% on average. Its competing phases and elements may have used any of our builds. Put on one zero, their energies agreed within 0.13 meV per atom in nine of ten, but about one magnetic run in fifty ended in another state."}, "notes": ["A learned potential took the relaxation's first steps, and DFT finished it. No distortion of lower symmetry was looked for, except any that an order of spins or orbitals brings, so the crystal may be unstable against one.", "The values with spin–orbit coupling rest on a further run, with no atom moved and the spins started along c. All the others leave it out.", "The hull is built from a list of measured and predicted phases of these elements, in the same method. Most of those were relaxed by a learned potential and then loosely by DFT, which in a few left the potential's cell as it was.", "The energies of the metals with a U, and of O₂, F₂ and Cl₂, each have a shift that is fitted to measured formation enthalpies.", "A label such as Ba1 counts that element's sites, in the structure's order.", "The formation energy is relative to bcc Ba, grey Sn, V's fitted energy and O₂'s fitted energy.", "Our list of phases has no other structure of this formula, so none was compared.", "Its gap is called direct or indirect in the zone of the magnetic cell, which is twice as large as the crystal's primitive cell and folds its bands.", "In our tests on six oxides and oxyhalides of Ti or V with one d electron, the gap in r²SCAN with a U was 0.1 to 0.7 eV too narrow in three, but about 0.8 too wide in the three whose measured gaps are only 0.1 to 0.2 eV.", "r²SCAN+U can choose the wrong magnetic order, or give one to a crystal that really has none.", "A U can give moments to a compound with one d electron that really has none, as it does the metal SrVO₃, and VO₂, whose ions really pair.", "With a U, an order of the d orbitals can distort a crystal far more than it really does."], "caution": "Some of these results are doubtful; see the notes after them.", "structure": {"cell": {"a": 9.933, "b": 5.789, "c": 7.057, "beta": 90.83}, "sites": [["Ba", "2a", 0, 0, 0], ["Ba", "4i", 0.3349, 0, 0.3358], ["Sn", "4i", 0.3329, 0, 0.8284], ["V", "2c", 0, 0, 0.5], ["O", "2b", 0, 0.5, 0], ["O", "4e", 0.25, 0.25, 0], ["O", "4i", 0.1541, 0, 0.6599], ["O", "8j", 0.0856, 0.2459, 0.3395]], "relaxed_in": "r²SCAN+U (U = 1 eV on V)", "before_relaxation": {"source": "a calculated one from the Alexandria database", "space_group": "P-3m1", "cell": {"a": 5.836, "c": 7.164}, "sites": [["Ba", "1a", 0, 0, 0], ["Ba", "2d", "1/3", "2/3", 0.3353], ["Sn", "2d", "1/3", "2/3", 0.8284], ["V", "1b", 0, 0, 0.5], ["O", "3e", 0.5, 0, 0], ["O", "6i", 0.162, 0.838, 0.661]]}}, "values": {"formation_energy_eV_per_atom": -2.648, "energy_above_hull_meV_per_atom": 60, "band_gap_eV": 1.26, "gap_is_direct": false, "least_direct_gap_eV": 1.28, "density_g_per_cm3": 6.91, "volume_Å3_per_atom": 13.53, "magnetic_order": "antiferromagnetic", "kind_of_order_is_decided_in_this_method": true, "net_moment_μB_per_formula_unit": 0.0, "formation_energy_with_spin_orbit_eV_per_atom": -2.644, "band_gap_with_spin_orbit_eV": 1.26, "dimensions_of_bonding": 3, "is_polar": false, "nearest_neighbours_Å": {"V–O": 1.89, "Sn–O": 2.04, "Ba–O": 2.83}, "neighbours": {"Ba1 and Ba2": "12 O at 2.83 to 2.93 Å [BaO₁₂ cuboctahedron]", "Sn": "6 O at 2.04 to 2.12 Å [SnO₆ octahedron]", "V": "6 O (2 at 1.89 and 4 at 2.02 Å) [VO₆ octahedron]", "O1 and O2": "2 Sn at 2.04 to 2.07 Å (180° apart) and 4 Ba at 2.87 to 2.90 Å", "O3 and O4": "1 V at 1.89 to 2.02 Å, 1 Sn at 2.06 to 2.12 Å (V–O–Sn 177 to 178°) and 4 Ba at 2.83 to 2.93 Å"}, "shortest_distances_of_other_pairs_Å": {"Ba–Sn": 3.48, "Ba–V": 3.52, "Ba–Ba": 3.99}, "lowest_mixture_of_other_formulas": [{"formula": "BaSnO3", "space_group": "Pm-3m", "share_of_atoms": 0.5, "formation_energy_eV_per_atom": -2.552, "structure_is_from": "the Materials Project"}, {"formula": "Ba3V2O8", "space_group": "R-3m", "share_of_atoms": 0.433, "formation_energy_eV_per_atom": -3.077, "structure_is_from": "the Materials Project"}, {"formula": "SnO2", "space_group": "P4_2/mnm", "share_of_atoms": 0.05, "formation_energy_eV_per_atom": -1.968, "structure_is_from": "the Materials Project"}, {"formula": "Sn", "share_of_atoms": 0.017}], "energy_above_that_mixture_meV_per_atom": 60}, "notes_on_the_results": {"notes": ["The crystal's relaxation began in space group P-3m1 with 15 atoms in the primitive cell, and didn't keep that symmetry.", "Through its 12 O, Ba1 shares faces with 6 Ba, 6 Sn and 2 V, and corners with 12 Ba. Through its 12 O, Ba2 shares faces with 6 Ba, 5 Sn and 3 V, and corners with 12 Ba. Through its 6 O, Sn shares faces with 8 Ba, and corners with 3 Sn (Sn–O–Sn 180°) and 3 V. Through its 6 O, V shares faces with 8 Ba, and corners with 6 Sn.", "Occupations of the d shells' natural orbitals, out of 1 for each spin, with U = 1 eV on V: V, majority 0.99, 0.35, 0.27, 0.24 × 2 and minority 0.30, 0.27, 0.19 × 2, 0.13.", "The electrons with a U may settle in several states, and this is the lowest that a search found in this cell. The orbitals with a U have less symmetry than the starting structure, and the atoms were free to follow."]}, "run_times": {"relaxation_and_ground_state": ["The learned potential PET-OMat, first guess at the structure, which DFT may not use (15 atoms): 10 s on 4 vCPUs (AMD EPYC).", "r²SCAN+U single point (15 atoms, 4×4×4 k-mesh, spin-polarised): 26 s on 4 vCPUs (AMD EPYC).", "r²SCAN+U search for the lowest filling of the orbitals, 3 runs (spin-polarised, light settings): from 24 s (30 atoms, 8 k-points) to 2.3 min (15 atoms, 18 k-points) on 4 vCPUs (AMD EPYC), summing to 3.9 min.", "r²SCAN+U single point, 12 runs (15 atoms): from 9 s (48 k-points, light settings) to 82 s (4×4×4 k-mesh, spin-polarised) on 4 vCPUs (AMD EPYC), summing to 5.8 min.", "r²SCAN+U single point, 7 runs (30 atoms, spin-polarised, light settings): from 9 s (12 k-points) to 11 s (24 k-points) on 16 vCPUs (AMD EPYC), summing to 69 s.", "r²SCAN+U relaxation, 6 runs (spin-polarised): from 18 s (15 atoms, 192 k-points, 2 steps) to 53 s (30 atoms, 120 k-points, 2 steps) on 16 vCPUs (AMD EPYC), summing to 2.6 min.", "r²SCAN+U single point with band energies, 4 runs (30 atoms, spin-polarised): from 16 s (18 k-points, bands at 14 k-points) to 57 s (120 k-points, bands at 106 k-points) on 16 vCPUs (AMD EPYC), summing to 2.6 min.", "r²SCAN+U+SOC single point with band energies (30 atoms, 18 k-points, bands at 14 k-points): 52 s on 16 vCPUs (AMD EPYC).", "Together these used 2.6 vCPU-hours."]}}